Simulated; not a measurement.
{"formula": "Mg2SnGeN4", "space_group": "Pmn2_1", "property": "effective masses", "method": {"name": "r²SCAN without spin–orbit coupling or phonons, as the bare bands' conductivity masses, averaged over each edge's carriers at 300 K", "program": "The DFT code and BoltzTraP2 26.3.1", "known_error": "In our tests against HSE06 with spin–orbit coupling, r²SCAN's mean masses were 8% off for the electrons of 12 semiconductors and 13% off for the holes of nine, which were mostly too light."}, "notes": ["A carrier's mass is the harmonic mean over directions.", "The distance to the next band is the least at one k-point, among the states within 0.1 eV of the edge.", "The remaining notes are on the crystal's structure and ground state.", "The gap in r²SCAN is typically 20 to 30% too narrow, by our tests."], "structure": {"cell": {"a": 6.532, "b": 5.856, "c": 5.329}, "sites": [["Mg", "4b", 0.249, 0.1658, 0], ["Sn", "2a", 0, 0.3461, 0.4961], ["Ge", "2a", 0, 0.6665, 0.9935], ["N", "2a", 0, 0.364, 0.1067], ["N", "2a", 0, 0.6693, 0.6445], ["N", "4b", 0.2337, 0.824, 0.1064]], "relaxed_in": "r²SCAN", "starting_structure": "a calculated one from the Alexandria database"}, "values": {"electron_mass_mₑ": 0.21, "electron_masses_by_direction_mₑ": {"along a": 0.18, "along c": 0.22, "along b": 0.24}, "electron_density_of_states_mass_mₑ": 0.2, "effective_density_of_conduction_states_at_300_K_per_cm3": 2.3e+18, "conduction_bottom_at": "Γ", "distance_to_the_next_conduction_band_eV": 1.88, "hole_mass_mₑ": 1.8, "hole_masses_by_direction_mₑ": {"along a": 0.7, "along c": 5.0, "along b": 16}, "hole_density_of_states_mass_mₑ": 4.1, "effective_density_of_valence_states_at_300_K_per_cm3": 2.1e+20, "valence_top_at": "Γ", "distance_to_the_next_valence_band_eV": 0.02}, "ground_state": {"method": "r²SCAN", "program": "dft", "energy_above_hull_meV_per_atom": 19, "magnetic_order": "none"}, "run_times": {"this_property": ["r²SCAN single point with band energies, 2 runs (16 atoms, 48 k-points): 7 s (bands at 1 k-point) and 20 s (bands at 60 k-points) on 4 vCPUs (AMD EPYC).", "r²SCAN single point with band energies, 5 runs (16 atoms, 48 k-points): from 10 s (bands at 93 k-points) to 22 s (bands at 320 k-points) on 16 vCPUs (AMD EPYC), summing to 88 s.", "BoltzTraP2, band interpolation and Boltzmann transport (16 atoms, 5 bands, 584 irreducible k-points): 28 s on 4 vCPUs (AMD EPYC).", "Together these used 27 vCPU-minutes."]}}